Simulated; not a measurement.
{"formula": "Lu2SiO5", "space_group": "P2_1/c", "property": "vacancy", "of": {"defect": "Si vacancy", "charge": 0}, "method": {"name": "r²SCAN supercell, relaxed in a fixed cell", "program": "dft", "known_error": "In 25 pure metals the vacancy's energy was 0.3 eV from the measured one on average and up to 1.1 eV off, and five vacancies other than O's in compounds with a gap were 0.2 to 1.1 eV too low; no alloy or metallic compound was checked, and of magnetic compounds only two oxides, whose O vacancies were 0.3 and 0.9 eV too high."}, "notes": ["Those differ slightly, which adds to the error of any difference between the runs, and can by itself fail a check.", "It is in a supercell of 128 atoms that repeats every 12.1 Å.", "In the compound the chemical potential of Si is at most its element's, and wherever it is lower, the vacancy costs less by as much.", "Only the neutral defect was calculated, though in a crystal with a gap a charged one may cost less.", "The remaining notes are on the crystal's structure and ground state.", "A real form can lie above another if it is made at high pressure or temperature. DFT can also misrank two forms, as r²SCAN puts rutile above anatase, and hcp Co above bcc.", "The gap in r²SCAN is typically 20 to 30% too narrow, by our tests."], "caution": "Some of these results are doubtful; see the notes after them.", "structure": {"cell": {"a": 9.044, "b": 6.636, "c": 6.609, "beta": 101.55}, "sites": [["Lu", "4e", 0.0328, 0.1187, 0.2296], ["Lu", "4e", 0.3557, 0.141, 0.0082], ["Si", "4e", 0.2978, 0.5966, 0.0002], ["O", "4e", 0.1081, 0.1216, 0.925], ["O", "4e", 0.1152, 0.6455, 0.9769], ["O", "4e", 0.2884, 0.0599, 0.3023], ["O", "4e", 0.3565, 0.0632, 0.6842], ["O", "4e", 0.3993, 0.704, 0.5031]], "relaxed_in": "r²SCAN", "starting_structure": "a measured one from the Crystallography Open Database"}, "values": {"formation_energy_with_its_atom_put_in_its_element_eV": 12.57, "the_same_with_no_atom_moved_eV": 15.46, "element_as": "Si (space group Fd-3m)", "change_of_net_moment_muB": 2.0}, "ground_state": {"method": "r²SCAN", "program": "dft", "energy_above_hull_meV_per_atom": 19, "magnetic_order": "none"}, "notes_on_the_results": {"notes": ["Relaxing moves the nearest atoms: 4 O by between 0.92 Å inwards and 0.36 Å outwards. That counts only the distance from the site, and the whole move is up to 1.55 Å. The distances that shorten by 0.4 Å or more, to under 3.6 Å, are 1 O–O from 2.73 to 1.24 Å, 1 Lu–O from 4.19 to 3.32 Å, 1 Lu–O from 4.82 to 3.43 Å, 1 O–Si from 3.83 to 3.31 Å, 1 O–O from 4.28 to 3.17 Å, 1 O–O from 4.19 to 3.34 Å and 1 more, which may include new bonds.", "The crystal's gap in r²SCAN is 5.23 eV, and the vacancy leaves 2.0 electrons in it, about 0.4 eV above the valence band, and 1.0 empty states in it, about 1.7 eV above the valence band, and 1.0 empty states in it, about 2.1 eV above the valence band. Further filled levels lie up to about 0.3 eV above the valence band.", "Many real oxides, nitrides and halides trap a hole on one or two anions beside a cation's vacancy, and a functional without exact exchange tends to spread it. So such a vacancy's empty levels may lie much deeper in the gap, and nothing here shows that it is a shallow acceptor.", "A learned potential (PET-OMat) gave DFT its first guess. It also pushed the atoms around this vacancy to look for other minima, and the lowest that it reached in that way led DFT to a higher form. Ten further starting structures for DFT had a new bond or two between the vacancy's anions, or one anion moved into the empty site. Those gave no clearly lower form. Each guess in which two O had paired was also relaxed with spin on them from its first step. That gave the lowest form. Such a search can miss a still lower form. Also relaxed: the same site from a pushed guess, 0.30 eV higher (its largest move is O's 1.44 Å, its shortest new contact is O–O at 1.39 Å and its highest filled level lies about 1.3 eV above the valence band); the same site from a starting structure with bonded anions, 0.89 eV higher (its largest move is O's 0.96 Å, its shortest new contact is O–O at 1.32 Å and its highest filled level lies about 0.6 eV above the valence band); the same site from a starting structure with an anion in the empty site, 0.99 eV higher (its largest move is O's 1.85 Å, its shortest new contact is O–O at 1.45 Å and its highest filled level lies about 1.6 eV above the valence band); the same site from a starting structure with an anion in the empty site, 1.04 eV higher; the same site from a starting structure with bonded anions, 1.33 eV higher; the same site from a starting structure with bonded anions, 1.62 eV higher; the same site from a starting structure with bonded anions, 1.66 eV higher; the same site from the undistorted crystal, 1.93 eV higher. Part of that comparison is only on the relaxation's coarser k-points.", "The remaining notes are on the crystal's structure and ground state.", "The crystal lies 19 meV per atom above another structure of this formula, a measured one (COD 2300211) in space group C2/c."]}, "run_times": {"this_property": ["The learned potential PET-OMat, relaxations of a supercell with a vacancy (127 atoms, 1 defect position): 6.2 min on 16 vCPUs (AMD EPYC).", "r²SCAN relaxation in a fixed cell, 14 runs (127 atoms, 4 k-points): from 75 s (12 steps) to 3.1 min (14 steps) on 16 vCPUs (AMD EPYC), summing to 30 min.", "r²SCAN single point, 27 runs: from 13 s (32 atoms, 48 k-points) to 2.4 min (127 atoms, 4 k-points, spin-polarised) on 16 vCPUs, summing to 30 min.", "r²SCAN single point (32 atoms, 16 k-points): 26 s on 4 vCPUs (AMD EPYC).", "r²SCAN relaxation in a fixed cell, 3 runs (4 k-points): from 66 s (128 atoms, 5 steps) to 7.7 min (127 atoms, spin-polarised, 9 steps) on 16 vCPUs (Intel Xeon), summing to 16 min.", "r²SCAN single point, 3 runs (127 atoms, 4 k-points, spin-polarised): 3.1 to 9.8 min each on 4 vCPUs (Intel Xeon), summing to 20 min.", "r²SCAN single point (127 atoms, 12 k-points, spin-polarised): 6.5 min on 16 vCPUs (Intel Xeon).", "r²SCAN single point, 2 runs (127 atoms, 4 k-points, spin-polarised): 5.5 to 17 min each on 16 vCPUs (Intel Xeon).", "Together these used 31 vCPU-hours.", "Its runs, timed or not, include those on the perfect crystal, but not any shared ones behind its element's energy."]}}